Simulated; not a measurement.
{"formula": "Pd2Au8Sn", "space_group": "C2/m", "property": "band gap", "method": {"name": "HSE06, without phonons or spin–orbit coupling", "program": "dft", "known_error": "In our tests HSE06 closed several narrow gaps, of up to 0.3 eV, and an optical one of 0.75 eV. A zero can also be false where the real crystal has a lower symmetry."}, "values": {"band_gap_eV": 0.0, "band_gap_with_spin_orbit_eV": null}, "structure": {"cell": {"a": 14.72, "b": 4.162, "c": 6.541, "beta": 106.49}, "sites": [["Pd", "4i", 0.2727, 0, 0.3628], ["Au", "4i", 0.0957, 0, 0.4571], ["Au", "4i", 0.1835, 0, 0.9099], ["Au", "4i", 0.3591, 0, 0.8069], ["Au", "4i", 0.4515, 0, 0.2767], ["Sn", "2a", 0, 0, 0]], "relaxed_in": "r²SCAN", "starting_structure": "a calculated one from the Alexandria database"}, "ground_state": {"method": "r²SCAN", "program": "dft", "energy_above_hull_meV_per_atom": 87, "band_gap_eV": 0.0, "band_gap_with_spin_orbit_eV": 0.0, "magnetic_order": "none"}, "notes_on_the_results": {"notes": ["HSE06 with spin–orbit coupling wasn't run, since so plain a metal would have no gap with it either."]}, "run_times": {"this_property": ["HSE06 single point with band energies (11 atoms, 80 k-points, bands at 13 k-points): 56 s on 16 vCPUs (Intel Xeon)."]}}